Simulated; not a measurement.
{"formula": "Ca2VN3", "space_group": "C2/c", "property": "refractive index and optical absorption", "method": {"name": "r²SCAN by independent particles, moved to HSE06's gap, without excitons, local fields, phonons or spin–orbit coupling", "program": "dft", "known_error": "In our tests on 54 crystals with direct gaps over 1.2 eV, it missed the refractive index measured below the gap by 3% on average, while Abbe numbers were about a quarter too high, and absorption near the edge was often only half the measured."}, "notes": ["The onsets share the error of HSE06's gap. In our tests on 150 semiconductors to which it gave 1 to 4 eV, HSE06 missed the measured gap by 0.3 eV on average, and was up to about 1 eV too narrow in ionic ones.", "Coordinates of k are in the reciprocal axes of the conventional cell.", "The remaining notes are on the crystal's structure and ground state.", "The gap in r²SCAN is typically 20 to 30% too narrow, by our tests."], "values": {"refractive_index_at_long_wavelengths": 2.51, "electronic_permittivity": 6.3, "refractive_index_at_589_nm": 2.71, "refractive_index_at_589_nm_by_polarisation": {"at 40° from c": 2.67, "along b": 2.7, "at 38° from a": 2.77}, "birefringence_at_long_wavelengths": 0.069, "birefringence_at_589_nm": 0.098, "abbe_number": 7.8, "onset_of_direct_absorption_at_1_per_μm_eV": 2.83, "onset_above_band_gap_eV": 0.08, "onset_of_direct_absorption_at_10_per_μm_eV": 2.97, "direct_absorption_at_589_nm_per_μm": 0, "efficiency_of_an_ideal_solar_cell_0.5_μm_thick_by_direct_absorption_percent": 6.4}, "structure": {"cell": {"a": 5.58, "b": 10.385, "c": 11.58, "beta": 92.19}, "sites": [["Ca", "8f", 0.2286, 0.1127, 0.4229], ["Ca", "8f", 0.2409, 0.2029, 0.8526], ["V", "8f", 0.2338, 0.4998, 0.8378], ["N", "4e", 0, 0.006, 0.25], ["N", "4e", 0, 0.5881, 0.25], ["N", "8f", 0.1776, 0.3371, 0.371], ["N", "8f", 0.2162, 0.0924, 0.0381]], "relaxed_in": "r²SCAN", "starting_structure": "a measured one from the Crystallography Open Database"}, "ground_state": {"method": "r²SCAN", "program": "dft", "energy_above_hull_meV_per_atom": 0, "magnetic_order": "none"}, "notes_on_the_results": {"notes": ["Every transition is moved up by 0.73 eV, which makes the least direct gap 2.83 eV, as in HSE06. The band gap in HSE06 is 2.74 eV, and without phonons nothing is absorbed between the two.", "The transition across r²SCAN's least direct gap, at a point near k = (0.03, 0, −0.08), is weak: its Kane energy 2|p|²/m is 0.74 eV, as a mean over polarisations. That is summed over the 2 transitions within about 0.03 eV of the lowest. The first transition at that point whose mean Kane energy is 1 eV or more lies 1.53 eV higher.", "Some polarisation reaches 1 per μm at 2.83 eV, and at 2.96 eV all of them do, a spread of 0.13 eV.", "Up to 10 eV, the mean ε₂, smoothed, has peaks of 7.5 at 4.5 eV and 6.6 at 7.2 eV.", "Sunlight (AM1.5G) offers 3.6 mA/cm² above the band gap of 2.74 eV, of which a film 500 nm thick on a mirror, with no reflection at its front, absorbs 2.9. With only the radiative loss of a perfect absorber with that gap, a film's efficiency would be 6.4%."]}, "run_times": {"this_property": ["HSE06 single point with band energies (24 atoms, 30 k-points, bands at 5 k-points): 3.1 min on 16 vCPUs (AMD EPYC).", "r²SCAN single point with independent-particle optics, 2 runs (24 atoms, 60 k-points): 39 s (1 k-point for the optics, 95 empty bands) and 8.1 min (132 empty bands) on 4 vCPUs (AMD EPYC).", "Together these used 85 vCPU-minutes."]}}